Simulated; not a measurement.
{"material": "CuPd(110) on PtSi(210) (MnP structure)", "family": "metal films on ceramics with which they would react", "design": {"metal": "CuPd(110)", "substrate": "PtSi(210)"}, "interface": "CuPd(110) on PtSi(210) (MnP structure)", "metal_structure": "caesium chloride", "model": "A clean film on a clean face, at 0 K. It is strained to a common cell with at least six of its atoms to a layer, and never to a smaller one or a multiple of that, even where the two lattices match, so it usually meets the face at many different sites. The work of adhesion is the work to part them, or twice the metal's surface energy if that is less. The contact angle follows from it by the Young–Dupré equation.", "method": "r²SCAN+rVV10 with PAW at 450 eV, in the DFT code. The learned potential PET-MAD searched for the face's reconstruction and the film's placing, and DFT relaxed the lowest that it found, with the ceramic's lower half held and the film's outer layers rigid. There is no dipole correction. Each material's crystal and surface energy, and an insulator's band edges, were calculated once beforehand, and aren't among this design's timed runs.", "check_against_measurements": {"summary": "This method failed its check. On 45 pairs that would react, changes in the work of adhesion were 1.3 J/m² from those of liquid drops, mostly read at second hand, where 0.45 was allowed and predicting none gives 0.94. Under half of the large changes had the right sign. The drops' works were divided by 0.78, for temperature. A real drop lies on the products of its reaction, while this film lies on the unreacted crystal. The angle was not scored, and the height and any barrier are unchecked.", "properties": {}}, "warnings": ["The film is perfectly ordered, and none of its elements is let gather at a face. Its contact angle is only formal."], "caution": "Some of these results are doubtful; see the notes after them.", "work_of_adhesion_J_per_m2": 3.08, "work_to_part_J_per_m2": 3.08, "work_to_part_before_sides_relax_J_per_m2": 3.75, "work_to_part_by_PET_MAD_J_per_m2": 2.5, "given_back_as_sides_relax_J_per_m2": {"film": 0.57, "ceramic": 0.09}, "contact_angle_degrees": 55, "metal_surface_energy_J_per_m2": 1.95, "ceramic_surface_energy_mean_of_both_faces_J_per_m2": 1.63, "first_layer_above_highest_ceramic_atom_angstrom": 1.52, "first_layer_to_nearest_ceramic_atom": {"Cu–Si": {"least_angstrom": 2.26, "mean_angstrom": 2.72, "film_atoms": 9, "film_atoms_near_the_least": 5, "near_means_within_angstrom": 0.35}, "Cu–Pt": {"least_angstrom": 2.5, "mean_angstrom": 2.69, "film_atoms": 9, "film_atoms_near_the_least": 8, "near_means_within_angstrom": 0.35}, "Pd–Si": {"least_angstrom": 2.3, "mean_angstrom": 2.39, "film_atoms": 9, "film_atoms_near_the_least": 9, "near_means_within_angstrom": 0.35}, "Pd–Pt": {"least_angstrom": 2.71, "mean_angstrom": 2.9, "film_atoms": 9, "film_atoms_near_the_least": 7, "near_means_within_angstrom": 0.35}}, "in_the_top_angstrom_of_a_cell_of_the_bare_face": "2 Si and 2 Pt", "area_angstrom2": 108.2, "film_principal_strains": [0.025, -0.0568], "angle_as_laid_between_film_shortest_in_plane_bond_and_face_shortest_repeat_degrees": 37.5, "k_mesh": [3, 2, 1], "crystals": ["PtSi is indexed in Pnma, with a = 5.602 Å, b = 3.598 Å, c = 5.934 Å, as DFT relaxed it. It started from the Crystallography Open Database's entry 2106969, which PET-MAD relaxed first.", "CuPd is indexed in Pm-3m, with a = 2.966 Å, as DFT relaxed it. It started from the Crystallography Open Database's entry 9008813, which PET-MAD relaxed first."], "structure_relaxed_by_PET_MAD": {"cell_angstrom": [[-9.12, 0.0, 0.0], [0.0, -11.868, 0.0], [0.0, 0.0, 27.402]], "elements": ["Si", "Si", "Si", "Si", "Pt", "Pt", "Pt", "Pt", "Pt", "Pt", "Pt", "Pt", "Si", "Si", "Si", "Si", "Si", "Si", "Si", "Si", "Pt", "Pt", "Pt", "Pt", "Pt", "Pt", "Pt", "Pt", "Si", "Si", "Si", "Si", "Si", "Si", "Si", "Si", "Pt", "Pt", "Pt", "Pt", "Pt", "Pt", "Pt", "Pt", "Si", "Si", "Si", "Si", "Si", "Si", "Si", "Si", "Pt", "Pt", "Pt", "Pt", "Pt", "Pt", "Pt", "Pt", "Si", "Si", "Si", "Si", "Pd", "Pd", "Pd", "Pd", "Pd", "Pd", "Pd", "Pd", "Pd", "Cu", "Cu", "Cu", "Cu", "Cu", "Cu", "Cu", "Cu", "Cu", "Pd", "Pd", "Pd", "Pd", "Pd", "Pd", "Pd", "Pd", "Pd", "Cu", "Cu", "Cu", "Cu", "Cu", "Cu", "Cu", "Cu", "Cu", "Pd", "Pd", "Pd", "Pd", "Pd", "Pd", "Pd", "Pd", "Pd", "Cu", "Cu", "Cu", "Cu", "Cu", "Cu", "Cu", "Cu", "Cu", "Pd", "Pd", "Pd", "Pd", "Pd", "Pd", "Pd", "Pd", "Pd", "Cu", "Cu", "Cu", "Cu", "Cu", "Cu", "Cu", "Cu", "Cu"], "positions_angstrom": [[-1.328, -2.23, 5.5], [-1.328, -8.164, 5.5], [-5.888, -0.741, 5.501], [-5.888, -6.675, 5.501], [-3.506, -1.153, 5.881], [-3.506, -7.087, 5.881], [-8.067, -1.817, 5.883], [-8.067, -7.752, 5.883], [-4.966, -4.889, 6.846], [-4.966, -10.823, 6.846], [-0.406, -4.015, 6.846], [-0.406, -9.949, 6.846], [-2.42, -5.294, 6.981], [-2.42, -11.229, 6.981], [-6.98, -3.608, 6.982], [-6.98, -9.543, 6.982], [-8.96, -0.367, 7.447], [-8.96, -6.301, 7.447], [-4.399, -2.604, 7.444], [-4.399, -8.538, 7.444], [-6.331, -1.231, 8.015], [-6.331, -7.165, 8.015], [-1.772, -1.738, 8.015], [-1.772, -7.672, 8.015], [-7.828, -4.789, 8.986], [-7.828, -10.723, 8.986], [-3.268, -4.112, 8.986], [-3.268, -10.047, 8.986], [-5.278, -5.445, 9.333], [-5.278, -11.379, 9.333], [-0.718, -3.456, 9.333], [-0.718, -9.39, 9.333], [-7.184, -2.532, 9.787], [-7.173, -8.441, 9.851], [-2.632, -0.451, 9.802], [-2.625, -6.398, 9.819], [-0.054, -1.138, 10.099], [-0.044, -7.089, 10.17], [-4.626, -1.811, 10.132], [-4.613, -7.743, 10.161], [-1.533, -4.748, 11.154], [-1.552, -10.662, 11.152], [-6.114, -4.193, 11.153], [-6.035, -10.087, 11.195], [-8.055, -5.579, 11.693], [-8.049, -11.442, 11.585], [-3.534, -3.415, 11.606], [-3.474, -9.269, 11.661], [-5.415, -0.534, 12.053], [-5.449, -6.493, 12.094], [-0.888, -2.419, 11.982], [-0.89, -8.327, 12.092], [-2.873, -1.161, 12.274], [-2.895, -7.012, 12.348], [-7.454, -1.865, 12.209], [-7.396, -7.808, 12.42], [-4.495, -4.724, 13.338], [-4.197, -10.74, 13.308], [-8.983, -4.088, 13.26], [-8.934, -10.068, 13.263], [-1.961, -5.276, 13.74], [-1.789, -11.415, 13.754], [-6.582, -3.533, 13.721], [-6.438, -9.673, 13.742], [-11.387, -6.956, 15.366], [-7.19, -5.474, 15.123], [-12.088, -15.899, 15.501], [-10.694, -9.647, 15.453], [-6.385, -8.068, 15.412], [-9.59, -12.192, 15.567], [-5.617, -10.932, 15.639], [-8.046, -14.511, 15.419], [-14.252, -13.401, 14.226], [-13.106, -8.892, 15.281], [-8.903, -7.588, 15.371], [-13.792, -6.136, 15.506], [-12.365, -11.966, 15.506], [-8.06, -10.09, 15.633], [-10.672, -14.113, 14.386], [-7.423, -12.107, 14.239], [-9.627, -4.902, 15.597], [-5.454, -15.447, 15.718], [-13.567, -7.611, 17.587], [-9.532, -6.299, 17.656], [-5.431, -4.989, 17.724], [-12.591, -10.256, 17.572], [-8.53, -8.85, 17.693], [-11.441, -12.909, 17.627], [-7.447, -11.593, 17.622], [-10.486, -15.492, 17.667], [-6.451, -14.182, 17.674], [-11.066, -8.268, 17.627], [-7.016, -6.865, 17.573], [-12.025, -5.624, 17.593], [-10.004, -10.849, 17.68], [-6.029, -9.512, 17.664], [-8.948, -13.557, 17.662], [-13.96, -12.332, 17.596], [-7.953, -16.191, 17.509], [-13.045, -14.809, 17.632], [-11.62, -6.974, 19.804], [-7.566, -5.656, 19.804], [-12.633, -16.205, 19.804], [-10.606, -9.612, 19.804], [-6.553, -8.293, 19.804], [-9.593, -12.249, 19.804], [-5.539, -10.931, 19.804], [-8.58, -14.887, 19.804], [-13.646, -13.568, 19.804], [-13.14, -8.952, 19.804], [-9.086, -7.634, 19.804], [-14.153, -6.315, 19.804], [-12.126, -11.59, 19.804], [-8.073, -10.271, 19.804], [-11.113, -14.227, 19.804], [-7.059, -12.909, 19.804], [-10.1, -4.996, 19.804], [-6.046, -15.546, 19.804], [-13.646, -7.634, 21.902], [-9.593, -6.315, 21.902], [-5.539, -4.996, 21.902], [-12.633, -10.271, 21.902], [-8.579, -8.952, 21.902], [-11.62, -12.909, 21.902], [-7.566, -11.59, 21.902], [-10.606, -15.546, 21.902], [-6.553, -14.227, 21.902], [-11.113, -8.293, 21.902], [-7.06, -6.974, 21.902], [-12.126, -5.656, 21.902], [-10.1, -10.93, 21.902], [-6.046, -9.612, 21.902], [-9.086, -13.568, 21.902], [-14.153, -12.249, 21.902], [-8.073, -16.205, 21.902], [-13.14, -14.887, 21.902]]}, "structure_relaxed_by_DFT": {"cell_angstrom": [[-9.12, 0.0, 0.0], [0.0, -11.868, 0.0], [0.0, 0.0, 27.402]], "elements": ["Si", "Si", "Si", "Si", "Pt", "Pt", "Pt", "Pt", "Pt", "Pt", "Pt", "Pt", "Si", "Si", "Si", "Si", "Si", "Si", "Si", "Si", "Pt", "Pt", "Pt", "Pt", "Pt", "Pt", "Pt", "Pt", "Si", "Si", "Si", "Si", "Si", "Si", "Si", "Si", "Pt", "Pt", "Pt", "Pt", "Pt", "Pt", "Pt", "Pt", "Si", "Si", "Si", "Si", "Si", "Si", "Si", "Si", "Pt", "Pt", "Pt", "Pt", "Pt", "Pt", "Pt", "Pt", "Si", "Si", "Si", "Si", "Pd", "Pd", "Pd", "Pd", "Pd", "Pd", "Pd", "Pd", "Pd", "Cu", "Cu", "Cu", "Cu", "Cu", "Cu", "Cu", "Cu", "Cu", "Pd", "Pd", "Pd", "Pd", "Pd", "Pd", "Pd", "Pd", "Pd", "Cu", "Cu", "Cu", "Cu", "Cu", "Cu", "Cu", "Cu", "Cu", "Pd", "Pd", "Pd", "Pd", "Pd", "Pd", "Pd", "Pd", "Pd", "Cu", "Cu", "Cu", "Cu", "Cu", "Cu", "Cu", "Cu", "Cu", "Pd", "Pd", "Pd", "Pd", "Pd", "Pd", "Pd", "Pd", "Pd", "Cu", "Cu", "Cu", "Cu", "Cu", "Cu", "Cu", "Cu", "Cu"], "positions_angstrom": [[-1.328, -2.23, 5.5], [-1.328, -8.164, 5.5], [-5.888, -0.741, 5.501], [-5.888, -6.675, 5.501], [-3.506, -1.153, 5.881], [-3.506, -7.087, 5.881], [-8.067, -1.817, 5.883], [-8.067, -7.752, 5.883], [-4.966, -4.889, 6.846], [-4.966, -10.823, 6.846], [-0.406, -4.015, 6.846], [-0.406, -9.949, 6.846], [-2.42, -5.294, 6.981], [-2.42, -11.229, 6.981], [-6.98, -3.608, 6.982], [-6.98, -9.543, 6.982], [-8.96, -0.367, 7.447], [-8.96, -6.301, 7.447], [-4.399, -2.604, 7.444], [-4.399, -8.538, 7.444], [-6.331, -1.231, 8.015], [-6.331, -7.165, 8.015], [-1.772, -1.738, 8.015], [-1.772, -7.672, 8.015], [-7.828, -4.789, 8.986], [-7.828, -10.723, 8.986], [-3.268, -4.112, 8.986], [-3.268, -10.047, 8.986], [-5.278, -5.445, 9.333], [-5.278, -11.379, 9.333], [-0.718, -3.456, 9.333], [-0.718, -9.39, 9.333], [-7.222, -2.528, 9.776], [-7.218, -8.437, 9.829], [-2.681, -0.463, 9.796], [-2.673, -6.408, 9.813], [-0.08, -1.148, 10.067], [-0.077, -7.108, 10.194], [-4.667, -1.81, 10.143], [-4.655, -7.731, 10.185], [-1.594, -4.741, 11.132], [-1.595, -10.663, 11.125], [-6.175, -4.204, 11.139], [-6.098, -10.086, 11.171], [-8.102, -5.569, 11.666], [-8.088, -11.446, 11.501], [-3.583, -3.412, 11.587], [-3.512, -9.281, 11.621], [-5.489, -0.573, 12.082], [-5.517, -6.526, 12.156], [-0.948, -2.39, 11.965], [-0.949, -8.307, 12.145], [-2.94, -1.16, 12.268], [-2.961, -7.032, 12.368], [-7.536, -1.859, 12.198], [-7.487, -7.798, 12.441], [-4.561, -4.704, 13.296], [-4.255, -10.74, 13.254], [-9.047, -4.089, 13.207], [-8.964, -10.115, 13.2], [-2.023, -5.25, 13.678], [-1.837, -11.407, 13.69], [-6.62, -3.49, 13.67], [-6.494, -9.687, 13.687], [-11.426, -6.961, 15.272], [-7.231, -5.496, 14.987], [-12.148, -15.954, 15.445], [-10.716, -9.634, 15.367], [-6.418, -8.082, 15.336], [-9.636, -12.198, 15.478], [-5.657, -10.915, 15.572], [-8.126, -14.55, 15.356], [-14.189, -13.406, 14.258], [-13.131, -8.904, 15.206], [-8.938, -7.583, 15.26], [-13.845, -6.164, 15.417], [-12.381, -11.827, 15.471], [-8.103, -10.094, 15.541], [-10.794, -14.116, 14.371], [-7.426, -12.177, 14.262], [-9.669, -4.926, 15.522], [-5.513, -15.473, 15.64], [-13.612, -7.618, 17.475], [-9.571, -6.318, 17.552], [-5.465, -5.0, 17.621], [-12.645, -10.249, 17.496], [-8.576, -8.86, 17.582], [-11.494, -12.911, 17.526], [-7.491, -11.591, 17.52], [-10.521, -15.499, 17.553], [-6.502, -14.197, 17.568], [-11.117, -8.268, 17.52], [-7.058, -6.873, 17.468], [-12.058, -5.642, 17.506], [-10.057, -10.858, 17.573], [-6.078, -9.514, 17.57], [-9.002, -13.552, 17.567], [-14.015, -12.336, 17.5], [-7.99, -16.216, 17.406], [-13.094, -14.813, 17.53], [-11.607, -6.961, 19.688], [-7.554, -5.642, 19.688], [-12.621, -16.192, 19.688], [-10.594, -9.598, 19.688], [-6.541, -8.279, 19.688], [-9.581, -12.236, 19.688], [-5.527, -10.917, 19.688], [-8.567, -14.873, 19.688], [-13.634, -13.554, 19.688], [-13.127, -8.939, 19.688], [-9.074, -7.62, 19.688], [-14.141, -6.301, 19.688], [-12.114, -11.576, 19.688], [-8.061, -10.257, 19.688], [-11.101, -14.214, 19.688], [-7.047, -12.895, 19.688], [-10.087, -4.982, 19.688], [-6.034, -15.532, 19.688], [-13.634, -7.62, 21.785], [-9.581, -6.301, 21.785], [-5.527, -4.983, 21.785], [-12.621, -10.257, 21.785], [-8.567, -8.939, 21.785], [-11.607, -12.895, 21.785], [-7.554, -11.576, 21.785], [-10.594, -15.532, 21.785], [-6.54, -14.214, 21.785], [-11.101, -8.279, 21.785], [-7.047, -6.961, 21.785], [-12.114, -5.642, 21.785], [-10.087, -10.917, 21.785], [-6.034, -9.598, 21.785], [-9.074, -13.554, 21.785], [-14.141, -12.235, 21.785], [-8.061, -16.192, 21.785], [-13.127, -14.873, 21.785]]}, "notes_on_the_results": {"warnings": ["The first layer has been pulled out of shape. For 1 of its 9 Pd and 2 of its 9 Cu, the nearest atom of the film's other layers is 3.31 to 3.45 Å away, against 2.53 Å as it was laid. Parting the film just behind that layer wasn't calculated.", "In every placing that PET-MAD tried, some atom left its layer, so this interface is not abrupt.", "By PET-MAD's energies of known phases, these two would react, by 0.13 eV an atom. This is their contact before any new phase has grown."]}, "run_times": ["search of a film's placings with PET-MAD (136 atoms): 142 s on 16 vCPUs (AMD EPYC).", "r²SCAN+rVV10 relaxation of a slab, 5 runs (64 to 136 atoms): 53 to 1,455 s each on 16 vCPUs (AMD EPYC, Intel Xeon)."]}